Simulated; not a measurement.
{"formula": "Na10YbSn12", "space_group": "I-43m", "property": "band gap", "method": {"name": "HSE06, without phonons or spin–orbit coupling, but for the values that name the coupling", "program": "dft", "known_error": "In our tests on two compounds of divalent ytterbium, HSE06's gap without spin–orbit coupling was 0.3 and 0.85 eV narrower than the measured one."}, "notes": ["HSE06's band edges were sought on its k-mesh, at points where the ground state's bands lie at or near their edges, and where its own levels pointed to a narrower gap. So a place that symmetry doesn't fix is usually taken from those bands, and is only rough.", "The change that spin–orbit coupling makes to the gap is from HSE06 made self-consistent with it.", "HSE06 puts ytterbium's filled 4f levels too high, so a gap that starts from them is too narrow, and far too narrow with the coupling.", "Coordinates of k are in the reciprocal axes of the conventional cell.", "The remaining notes are on the crystal's structure and ground state.", "r²SCAN binds trivalent Yb too weakly, by about 0.6 eV for each Yb atom beyond its usual error, and divalent YbCl₂ by 0.4, in our tests against measurement. It also puts Yb's filled 4f levels too high, which narrows the gap of a compound of divalent Yb or closes it.", "The ground state's band edges weren't searched for again with spin–orbit coupling, so its gap with that may be too wide. The ground state's two gaps alone don't show whether spin–orbit coupling has inverted the bands."], "values": {"band_gap_eV": 1.06, "gap_type": "indirect, but nearly direct", "valence_top_at": "N", "conduction_bottom_at": "near k = (0.5, 0.5, 0.17)", "least_direct_gap_eV": 1.09, "least_direct_gap_at": "N", "band_gap_with_spin_orbit_eV": 1.03, "least_direct_gap_with_spin_orbit_eV": 1.05}, "structure": {"cell": {"a": 11.194}, "sites": [["Na", "8c", 0.1941, 0.1941, 0.1941], ["Na", "12d", 0.25, 0.5, 0], ["Yb", "2a", 0, 0, 0], ["Sn", "24g", 0.0907, 0.0907, 0.7219]], "relaxed_in": "r²SCAN", "starting_structure": "a measured one from the Crystallography Open Database"}, "ground_state": {"method": "r²SCAN", "program": "dft", "energy_above_hull_meV_per_atom": 0, "band_gap_eV": 0.55, "band_gap_with_spin_orbit_eV": 0.28, "magnetic_order": "none"}, "notes_on_the_results": {"notes": ["At their nearest, the two edges' k-points lie 0.09 Å⁻¹ apart."]}, "run_times": {"this_property": ["HSE06 single point with band energies (23 atoms, 3×3×3 k-mesh, bands at 4 k-points): 2.7 min on 32 vCPUs (AMD EPYC).", "HSE06 single point with band energies (23 atoms, 2×2×2 k-mesh, bands at 2 k-points): 1.8 min on 16 vCPUs (AMD EPYC).", "HSE06+SOC single point with band energies (23 atoms, 3×3×3 k-mesh, bands at 3 k-points): 91 min on 8 vCPUs (AMD EPYC).", "Together these used 14 vCPU-hours."]}}